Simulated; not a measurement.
{"series": "Responses to fields and strains: AlN with n Be on cation sites and n Ti on cation sites, in a cell of 48 formula units, stress-free", "what_changes": "the number n", "about": "These values are gathered from the members' own records, and the series may have further members that aren't given here. A pair of members is compared in the methods that have both. The methods disagree on it if two put it in opposite orders, each by more than any stated margin, and it's otherwise too close to tell if one is within that margin. Signs are counted likewise. A percentage is null where the mean size is within the margin. Agreement between methods doesn't show that they're right.", "quantities": [{"quantity": "the wurtzite phase's static permittivity along c", "methods_and_checks": ["DFT, for one domain at 0 K, from structures that the learned potential PET-MAD proposed. Each functional has its own relaxations. Against measurements, the static permittivity of stress-free cells in r²SCAN+rVV10 had errors of −35 to +15% (9 values) in AlN and its alloys."], "members": [{"member": "n = 0 (Al48N48)", "r²SCAN+rVV10": 9.15, "r²SCAN": 9.17, "PBEsol": 9.79, "LDA": 9.53, "HSE06": 9.15}, {"member": "n = 2 (Al44Be2Ti2N48)", "r²SCAN+rVV10": 9.98, "r²SCAN": 10.01, "PBEsol": 10.68, "LDA": 10.4, "HSE06": 9.96}, {"member": "n = 4 (Al40Be4Ti4N48)", "r²SCAN+rVV10": 11.51, "r²SCAN": 11.53, "PBEsol": 12.29, "LDA": 12.0, "HSE06": 11.42}, {"member": "n = 6 (Al36Be6Ti6N48)", "r²SCAN+rVV10": 12.89, "r²SCAN": 12.92, "PBEsol": 13.84, "LDA": 13.62, "HSE06": 12.81}, {"member": "n = 8 (Al32Be8Ti8N48)", "r²SCAN+rVV10": 13.95, "r²SCAN": 13.96, "PBEsol": 14.97, "LDA": 14.78, "HSE06": 13.82}, {"member": "n = 12 (Al24Be12Ti12N48)", "note": "Its own record lists a doubt. The wurtzite phase's ions don't respond linearly to strains of ±0.5% in r²SCAN+rVV10, so its linear values may hold only for much smaller ones.", "r²SCAN+rVV10": 31.01, "r²SCAN": 19.42, "PBEsol": 24.5, "LDA": 21.98, "HSE06": 19.02}], "agreement": {"margin": 0.05, "all methods": {"on_each_member's_sign": {"agree": 6, "disagree": 0}, "on_each_pair's_order": {"agree": 15, "disagree": 0}}, "r²SCAN against r²SCAN+rVV10": {"on_each_member's_sign": {"agree": 6, "disagree": 0}, "on_each_pair's_order": {"agree": 15, "disagree": 0}, "mean_difference": -1.91, "mean_absolute_difference_as_percent_of_the_mean_size": 13.2, "mean_absolute_difference_in_changes_between_members_as_percent_of_their_mean_size": 47.4}, "PBEsol against r²SCAN+rVV10": {"on_each_member's_sign": {"agree": 6, "disagree": 0}, "on_each_pair's_order": {"agree": 15, "disagree": 0}, "mean_difference": -0.403, "mean_absolute_difference_as_percent_of_the_mean_size": 12.0, "mean_absolute_difference_in_changes_between_members_as_percent_of_their_mean_size": 31.5}, "LDA against r²SCAN+rVV10": {"on_each_member's_sign": {"agree": 6, "disagree": 0}, "on_each_pair's_order": {"agree": 15, "disagree": 0}, "mean_difference": -1.03, "mean_absolute_difference_as_percent_of_the_mean_size": 13.4, "mean_absolute_difference_in_changes_between_members_as_percent_of_their_mean_size": 41.1}, "HSE06 against r²SCAN+rVV10": {"on_each_member's_sign": {"agree": 6, "disagree": 0}, "on_each_pair's_order": {"agree": 15, "disagree": 0}, "mean_difference": -2.05, "mean_absolute_difference_as_percent_of_the_mean_size": 13.9, "mean_absolute_difference_in_changes_between_members_as_percent_of_their_mean_size": 49.2}}}, {"quantity": "the wurtzite phase's e33, in C/m²", "methods_and_checks": ["DFT, for one domain at 0 K, from structures that the learned potential PET-MAD proposed. Each functional has its own relaxations. Against measurements, the constants e of stress-free cells in r²SCAN+rVV10 had errors of −13 to +24% (14 values) in AlN and its alloys."], "members": [{"member": "n = 0 (Al48N48)", "r²SCAN+rVV10": 1.51, "r²SCAN": 1.46, "PBEsol": 1.59, "LDA": 1.64, "HSE06": 1.53}, {"member": "n = 2 (Al44Be2Ti2N48)", "r²SCAN+rVV10": 1.56, "r²SCAN": 1.5, "PBEsol": 1.65, "LDA": 1.72, "HSE06": 1.57}, {"member": "n = 4 (Al40Be4Ti4N48)", "r²SCAN+rVV10": 1.76, "r²SCAN": 1.69, "PBEsol": 1.87, "LDA": 1.97, "HSE06": 1.77}, {"member": "n = 6 (Al36Be6Ti6N48)", "r²SCAN+rVV10": 2.16, "r²SCAN": 2.06, "PBEsol": 2.33, "LDA": 2.5, "HSE06": 2.18}, {"member": "n = 8 (Al32Be8Ti8N48)", "r²SCAN+rVV10": 2.31, "r²SCAN": 2.21, "PBEsol": 2.51, "LDA": 2.7, "HSE06": 2.33}, {"member": "n = 12 (Al24Be12Ti12N48)", "note": "Its own record lists a doubt. The wurtzite phase's ions don't respond linearly to strains of ±0.5% in r²SCAN+rVV10, so its linear values may hold only for much smaller ones.", "r²SCAN+rVV10": 2.8, "r²SCAN": 2.29, "PBEsol": 3.34, "LDA": 3.58, "HSE06": 2.43}], "agreement": {"margin": 0.015, "all methods": {"on_each_member's_sign": {"agree": 6, "disagree": 0}, "on_each_pair's_order": {"agree": 15, "disagree": 0}}, "r²SCAN against r²SCAN+rVV10": {"on_each_member's_sign": {"agree": 6, "disagree": 0}, "on_each_pair's_order": {"agree": 15, "disagree": 0}, "mean_difference": -0.148, "mean_absolute_difference_as_percent_of_the_mean_size": 7.4, "mean_absolute_difference_in_changes_between_members_as_percent_of_their_mean_size": 26.9}, "PBEsol against r²SCAN+rVV10": {"on_each_member's_sign": {"agree": 6, "disagree": 0}, "on_each_pair's_order": {"agree": 15, "disagree": 0}, "mean_difference": 0.198, "mean_absolute_difference_as_percent_of_the_mean_size": 9.8, "mean_absolute_difference_in_changes_between_members_as_percent_of_their_mean_size": 29.6}, "LDA against r²SCAN+rVV10": {"on_each_member's_sign": {"agree": 6, "disagree": 0}, "on_each_pair's_order": {"agree": 15, "disagree": 0}, "mean_difference": 0.335, "mean_absolute_difference_as_percent_of_the_mean_size": 16.6, "mean_absolute_difference_in_changes_between_members_as_percent_of_their_mean_size": 44.7}, "HSE06 against r²SCAN+rVV10": {"on_each_member's_sign": {"agree": 6, "disagree": 0}, "on_each_pair's_order": {"agree": 15, "disagree": 0}, "mean_difference": -0.0483, "mean_absolute_difference_as_percent_of_the_mean_size": 3.7, "mean_absolute_difference_in_changes_between_members_as_percent_of_their_mean_size": 21.9}}}, {"quantity": "the wurtzite phase's d33 with its plane clamped, in pm/V", "methods_and_checks": ["DFT, for one domain at 0 K, from structures that the learned potential PET-MAD proposed. Each functional has its own relaxations. Against measurements, the constants d of stress-free cells in r²SCAN+rVV10 had errors of −22 to +28% (9 values) in AlN and its alloys."], "members": [{"member": "n = 0 (Al48N48)", "r²SCAN+rVV10": 3.92, "r²SCAN": 3.81, "PBEsol": 4.48, "LDA": 4.43, "HSE06": 4.02}, {"member": "n = 2 (Al44Be2Ti2N48)", "r²SCAN+rVV10": 4.3, "r²SCAN": 4.16, "PBEsol": 4.96, "LDA": 4.95, "HSE06": 4.38}, {"member": "n = 4 (Al40Be4Ti4N48)", "r²SCAN+rVV10": 5.33, "r²SCAN": 5.12, "PBEsol": 6.19, "LDA": 6.25, "HSE06": 5.39}, {"member": "n = 6 (Al36Be6Ti6N48)", "r²SCAN+rVV10": 7.51, "r²SCAN": 7.17, "PBEsol": 8.98, "LDA": 9.31, "HSE06": 7.68}, {"member": "n = 8 (Al32Be8Ti8N48)", "r²SCAN+rVV10": 8.63, "r²SCAN": 8.21, "PBEsol": 10.44, "LDA": 10.9, "HSE06": 8.81}, {"member": "n = 12 (Al24Be12Ti12N48)", "note": "Its own record lists a doubt. The wurtzite phase's ions don't respond linearly to strains of ±0.5% in r²SCAN+rVV10, so its linear values may hold only for much smaller ones.", "r²SCAN+rVV10": 13.26, "r²SCAN": 11.91, "PBEsol": 17.95, "LDA": 18.34, "HSE06": 13.17}], "agreement": {"margin": 0.05, "all methods": {"on_each_member's_sign": {"agree": 6, "disagree": 0}, "on_each_pair's_order": {"agree": 15, "disagree": 0}}, "r²SCAN against r²SCAN+rVV10": {"on_each_member's_sign": {"agree": 6, "disagree": 0}, "on_each_pair's_order": {"agree": 15, "disagree": 0}, "mean_difference": -0.428, "mean_absolute_difference_as_percent_of_the_mean_size": 6.0, "mean_absolute_difference_in_changes_between_members_as_percent_of_their_mean_size": 11.6}, "PBEsol against r²SCAN+rVV10": {"on_each_member's_sign": {"agree": 6, "disagree": 0}, "on_each_pair's_order": {"agree": 15, "disagree": 0}, "mean_difference": 1.68, "mean_absolute_difference_as_percent_of_the_mean_size": 23.4, "mean_absolute_difference_in_changes_between_members_as_percent_of_their_mean_size": 39.9}, "LDA against r²SCAN+rVV10": {"on_each_member's_sign": {"agree": 6, "disagree": 0}, "on_each_pair's_order": {"agree": 15, "disagree": 0}, "mean_difference": 1.87, "mean_absolute_difference_as_percent_of_the_mean_size": 26.1, "mean_absolute_difference_in_changes_between_members_as_percent_of_their_mean_size": 46.2}, "HSE06 against r²SCAN+rVV10": {"on_each_member's_sign": {"agree": 6, "disagree": 0}, "on_each_pair's_order": {"agree": 15, "disagree": 0}, "mean_difference": 0.0833, "mean_absolute_difference_as_percent_of_the_mean_size": 1.6, "mean_absolute_difference_in_changes_between_members_as_percent_of_their_mean_size": 2.7}}}, {"quantity": "the wurtzite phase's thickness coupling kt², in %", "methods_and_checks": ["DFT, for one domain at 0 K, from structures that the learned potential PET-MAD proposed. Each functional has its own relaxations. Against measurements, the coupling of stress-free cells in r²SCAN+rVV10 had errors of −4 to +94% (7 values) in AlN and its alloys."], "members": [{"member": "n = 0 (Al48N48)", "r²SCAN+rVV10": 6.8, "r²SCAN": 6.4, "PBEsol": 7.6, "LDA": 7.9, "HSE06": 7.1}, {"member": "n = 2 (Al44Be2Ti2N48)", "r²SCAN+rVV10": 7.0, "r²SCAN": 6.6, "PBEsol": 8.0, "LDA": 8.5, "HSE06": 7.2}, {"member": "n = 4 (Al40Be4Ti4N48)", "r²SCAN+rVV10": 8.4, "r²SCAN": 7.8, "PBEsol": 9.6, "LDA": 10.4, "HSE06": 8.6}, {"member": "n = 6 (Al36Be6Ti6N48)", "r²SCAN+rVV10": 12.4, "r²SCAN": 11.4, "PBEsol": 14.6, "LDA": 16.2, "HSE06": 12.8}, {"member": "n = 8 (Al32Be8Ti8N48)", "r²SCAN+rVV10": 13.9, "r²SCAN": 12.8, "PBEsol": 16.5, "LDA": 18.3, "HSE06": 14.3}, {"member": "n = 12 (Al24Be12Ti12N48)", "note": "Its own record lists a doubt. The wurtzite phase's ions don't respond linearly to strains of ±0.5% in r²SCAN+rVV10, so its linear values may hold only for much smaller ones.", "r²SCAN+rVV10": 11.9, "r²SCAN": 13.7, "PBEsol": 21.7, "LDA": 25.2, "HSE06": 15.9}], "agreement": {"margin": 0.15, "all methods": {"on_each_member's_sign": {"agree": 6, "disagree": 0}, "on_each_pair's_order": {"agree": 12, "disagree": 2, "too_close_to_tell": 1}}, "r²SCAN against r²SCAN+rVV10": {"on_each_member's_sign": {"agree": 6, "disagree": 0}, "on_each_pair's_order": {"agree": 13, "disagree": 2}, "mean_difference": -0.283, "mean_absolute_difference_as_percent_of_the_mean_size": 8.8, "mean_absolute_difference_in_changes_between_members_as_percent_of_their_mean_size": 29.9}, "PBEsol against r²SCAN+rVV10": {"on_each_member's_sign": {"agree": 6, "disagree": 0}, "on_each_pair's_order": {"agree": 13, "disagree": 2}, "mean_difference": 2.93, "mean_absolute_difference_as_percent_of_the_mean_size": 29.1, "mean_absolute_difference_in_changes_between_members_as_percent_of_their_mean_size": 92.0}, "LDA against r²SCAN+rVV10": {"on_each_member's_sign": {"agree": 6, "disagree": 0}, "on_each_pair's_order": {"agree": 13, "disagree": 2}, "mean_difference": 4.35, "mean_absolute_difference_as_percent_of_the_mean_size": 43.2, "mean_absolute_difference_in_changes_between_members_as_percent_of_their_mean_size": 129.5}, "HSE06 against r²SCAN+rVV10": {"on_each_member's_sign": {"agree": 6, "disagree": 0}, "on_each_pair's_order": {"agree": 12, "disagree": 2, "too_close_to_tell": 1}, "mean_difference": 0.917, "mean_absolute_difference_as_percent_of_the_mean_size": 9.1, "mean_absolute_difference_in_changes_between_members_as_percent_of_their_mean_size": 35.7}}}, {"quantity": "the wurtzite phase's C33, in GPa", "methods_and_checks": ["DFT, for one domain at 0 K, from structures that the learned potential PET-MAD proposed. Each functional has its own relaxations. Against measurements, the stiffness of stress-free cells in r²SCAN+rVV10 had errors of −16 to +14% (19 values) in AlN and its alloys."], "members": [{"member": "n = 0 (Al48N48)", "r²SCAN+rVV10": 384.0, "r²SCAN": 384.0, "PBEsol": 354.0, "LDA": 371.0, "HSE06": 381.0}, {"member": "n = 2 (Al44Be2Ti2N48)", "r²SCAN+rVV10": 362.0, "r²SCAN": 362.0, "PBEsol": 333.0, "LDA": 347.0, "HSE06": 359.0}, {"member": "n = 4 (Al40Be4Ti4N48)", "r²SCAN+rVV10": 330.0, "r²SCAN": 331.0, "PBEsol": 303.0, "LDA": 315.0, "HSE06": 328.0}, {"member": "n = 6 (Al36Be6Ti6N48)", "r²SCAN+rVV10": 287.0, "r²SCAN": 288.0, "PBEsol": 260.0, "LDA": 268.0, "HSE06": 283.0}, {"member": "n = 8 (Al32Be8Ti8N48)", "r²SCAN+rVV10": 267.0, "r²SCAN": 269.0, "PBEsol": 241.0, "LDA": 247.0, "HSE06": 264.0}, {"member": "n = 12 (Al24Be12Ti12N48)", "note": "Its own record lists a doubt. The wurtzite phase's ions don't respond linearly to strains of ±0.5% in r²SCAN+rVV10, so its linear values may hold only for much smaller ones.", "r²SCAN+rVV10": 211.0, "r²SCAN": 192.0, "PBEsol": 186.0, "LDA": 195.0, "HSE06": 184.0}], "agreement": {"margin": 1.5, "all methods": {"on_each_member's_sign": {"agree": 6, "disagree": 0}, "on_each_pair's_order": {"agree": 15, "disagree": 0}}, "r²SCAN against r²SCAN+rVV10": {"on_each_member's_sign": {"agree": 6, "disagree": 0}, "on_each_pair's_order": {"agree": 15, "disagree": 0}, "mean_difference": -2.5, "mean_absolute_difference_as_percent_of_the_mean_size": 1.2, "mean_absolute_difference_in_changes_between_members_as_percent_of_their_mean_size": 9.1}, "PBEsol against r²SCAN+rVV10": {"on_each_member's_sign": {"agree": 6, "disagree": 0}, "on_each_pair's_order": {"agree": 15, "disagree": 0}, "mean_difference": -27.3, "mean_absolute_difference_as_percent_of_the_mean_size": 8.9, "mean_absolute_difference_in_changes_between_members_as_percent_of_their_mean_size": 2.8}, "LDA against r²SCAN+rVV10": {"on_each_member's_sign": {"agree": 6, "disagree": 0}, "on_each_pair's_order": {"agree": 15, "disagree": 0}, "mean_difference": -16.3, "mean_absolute_difference_as_percent_of_the_mean_size": 5.3, "mean_absolute_difference_in_changes_between_members_as_percent_of_their_mean_size": 4.0}, "HSE06 against r²SCAN+rVV10": {"on_each_member's_sign": {"agree": 6, "disagree": 0}, "on_each_pair's_order": {"agree": 15, "disagree": 0}, "mean_difference": -7.0, "mean_absolute_difference_as_percent_of_the_mean_size": 2.3, "mean_absolute_difference_in_changes_between_members_as_percent_of_their_mean_size": 10.7}}}]}